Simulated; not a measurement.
{"material": "amorphous SiO₂/largely crystalline HfO₂ with an oxide layer of 50% Li and 50% P", "family": "dipole layers between amorphous silica and largely crystalline hafnia", "design": {"dopant": "Li", "codopant": "P", "share": 50}, "added_cations_1e14_per_cm2": {"Li": 3.63, "P": 3.63}, "method": "Learned potentials made this structure. NEP89 quenched the two films, and PET-MAD relaxed them, and then, with every mass set to 25 u, melted the middle of the stack at 5000 K, held it at 3200 K for 4.5 ps, cooled it to 1400 K in 9 ps and then to 100 K, and relaxed it. r²SCAN at 500 eV (PAW, Γ point, dipole correction) then relaxed it for up to 12 steps, towards 0.12 eV/Å. Atoms tagged 0 stayed where the potentials put them, and those tagged 2 moved as one body. The undoped stacks' and crystalline oxides' values were calculated beforehand in the DFT code, with the same PAW files. A threshold shift is the vacuum step of a blank, which is the same stack with a layer of HfO₂, less this stack's. In trials with P alone, no chain of bonds joined the silica to the hafnia in 3 of 16 cells. The shift of such a cell is that of two separate faces with the oxide between them, and not of a bonded gate stack.", "check_against_measurements": "This method missed its check: for six elements, differences between mean shifts were 0.32 V off, where 0.25 was allowed and predicting no change gives 0.44. That supports a large change's direction, and not its size. The other quantities are unchecked. No measured shift was compared for Li. No measured shift was compared for P.", "limits": "There is no silicon channel, gate metal or fixed charge, and the layer was put at the interface by hand. The potentials have no explicit long-range electrostatics. PET-MAD's energies favour large dipoles more than r²SCAN's do, so it probably exaggerates differences between layers. The slab's free faces can set its gap. The melt's height is fixed by an assumed volume for each oxide, which the added thickness mostly repeats.", "note": "This is one small glass. Its step scatters from glass to glass by 0.6 to 1.2 V, depending on the layer, so only the mean of many is a prediction. A state's shares are as the DFT code divides it among the atoms, and another division would give other shares.", "zero_of_the_shifts": "The blank only adds HfO₂ to HfO₂, which should shift nothing, yet its vacuum step lies 0.26 ± 0.05 V from that of the stack with no layer, for an unknown cause. So the zero of these shifts is unsure by about that much, and those from the blank were mostly more negative than the measured ones.", "threshold_shift_of_all_cells_V": {"mean": -0.717, "standard_error": 0.1, "cells": 127, "mean_from_the_stack_with_no_layer": -0.445}, "r2SCAN": {"vacuum_step_hafnia_less_silica_eV": -0.654, "slab_gap_eV": 4.162, "highest_filled_state_shares": {"O": 0.93, "Si": 0.05, "Hf": 0.0, "Li": 0.01, "P": 0.0}, "lowest_empty_state_shares": {"O": 0.39, "Si": 0.0, "Hf": 0.61, "Li": 0.0, "P": 0.0}, "threshold_shift_V": -1.349, "largest_force_left_eV_per_angstrom": 0.067, "dopants": {"Li": {"effective_coordination_number": 3.18, "oxygen_bond_angstrom": 1.958, "share_of_its_oxygens_on_Si": 0.5, "share_of_its_oxygens_on_Hf": 0.57}, "P": {"effective_coordination_number": 3.93, "oxygen_bond_angstrom": 1.533, "share_of_its_oxygens_on_Si": 0.56, "share_of_its_oxygens_on_Hf": 0.25}}, "Si_O_Si_bridges": 41, "oxygens_on_one_Si": 14, "O_O_bonds": 0}, "structure_from_the_learned_potentials": {"cell_angstrom": [10.5, 10.5, 29.0], "elements": "O O Si O Si Si Si O O O O Si O O O O O O O Si O Si O Si O Si Si O O Si O Si O O O O O Si O O Si O Si Si O O Si O O O O Si Si O O O Si O Si O O O O O O O O Si O Si Si O Hf O O Hf O Hf O O Hf O Hf O O O O O Hf Hf O O Hf O O O O Hf O O Hf O O O O O O O Hf Hf O O O O Hf O Hf O Hf Hf O O Hf Hf Hf O O Hf O O Hf O Hf O O O O Hf O Hf O O O O Li P P O Li O O P O O O O O O O Li P O Li O", "tags": "01110001101101101001010101101101101111000100010111111011000110001001110122111111122221211221121121211211112212212122222112221121222221112211212111111111111111111111", "positions_angstrom": [[1.367, 3.552, 9.034], [10.458, 3.755, 11.073], [6.91, 4.833, 9.529], [3.274, 3.309, 13.409], [2.68, 0.043, 7.239], [1.785, 3.06, 7.538], [7.221, 2.867, 5.923], [3.234, 7.716, 15.208], [8.884, 9.922, 10.921], [1.906, 1.447, 7.471], [7.004, 1.21, 10.929], [1.815, 6.973, 14.931], [5.672, 4.278, 8.626], [9.329, 9.748, 13.939], [2.224, 5.72, 13.948], [3.459, 10.0, 8.585], [2.033, 1.027, 13.944], [0.466, 3.497, 6.613], [2.461, 7.602, 8.564], [2.682, 0.657, 15.394], [6.526, 1.433, 5.522], [10.271, 8.71, 13.161], [8.234, 2.994, 7.275], [7.337, 10.159, 10.556], [9.153, 5.465, 6.545], [3.535, 4.784, 14.003], [7.404, 2.655, 11.46], [6.089, 9.77, 6.756], [6.319, 9.22, 11.369], [4.747, 9.462, 11.865], [8.081, 5.749, 8.863], [10.444, 10.12, 10.568], [0.19, 1.201, 10.181], [5.876, 3.805, 6.136], [1.694, 0.193, 16.52], [9.245, 7.46, 12.693], [6.168, 5.599, 10.792], [0.915, 2.664, 10.346], [10.291, 7.312, 7.858], [7.688, 7.738, 7.333], [4.943, 3.433, 7.446], [8.64, 2.632, 12.521], [8.811, 6.591, 7.666], [9.366, 3.856, 6.393], [3.839, 0.305, 6.091], [3.857, 8.624, 10.731], [5.399, 0.698, 6.488], [2.085, 2.284, 11.417], [7.278, 5.91, 13.112], [4.759, 5.43, 13.184], [0.85, 8.008, 14.138], [9.918, 3.615, 12.582], [6.082, 5.097, 12.329], [5.242, 8.067, 8.546], [7.724, 3.598, 10.196], [0.603, 3.033, 13.5], [3.756, 8.474, 9.117], [8.5, 3.417, 5.003], [6.584, 8.789, 7.923], [4.476, 0.448, 12.251], [7.163, 0.371, 15.038], [1.533, 9.385, 6.942], [3.312, 3.668, 7.236], [7.314, 9.8, 8.972], [5.937, 2.482, 15.204], [0.505, 9.265, 9.335], [5.182, 1.82, 7.678], [8.654, 10.217, 15.328], [6.22, 3.452, 12.303], [2.016, 2.348, 13.032], [1.046, 8.33, 8.121], [0.556, 9.456, 11.948], [8.53, 9.629, 22.462], [5.032, 0.565, 23.99], [4.549, 8.461, 13.214], [1.561, 0.102, 18.671], [8.475, 1.597, 19.702], [5.138, 5.449, 18.729], [6.785, 9.606, 18.442], [5.025, 9.346, 20.357], [10.352, 2.773, 19.813], [10.278, 5.497, 22.181], [1.526, 4.378, 22.466], [3.28, 0.241, 22.178], [3.279, 5.489, 22.172], [6.823, 4.189, 18.456], [10.28, 0.246, 22.17], [8.555, 4.101, 20.388], [1.218, 5.58, 18.185], [6.78, 6.965, 23.563], [1.528, 0.563, 23.991], [1.674, 4.086, 19.966], [4.883, 10.493, 18.613], [1.526, 3.005, 23.941], [1.537, 9.306, 20.339], [3.286, 6.19, 18.358], [5.025, 3.007, 23.945], [8.446, 5.45, 18.811], [3.278, 2.963, 21.984], [7.326, 1.653, 17.286], [6.872, 2.748, 19.871], [8.527, 5.817, 23.997], [0.009, 1.457, 18.294], [1.536, 1.57, 20.242], [1.37, 6.825, 19.841], [3.229, 1.257, 18.469], [10.279, 8.22, 21.984], [6.779, 8.218, 21.98], [6.807, 8.151, 19.883], [10.28, 6.967, 23.569], [5.029, 5.816, 23.986], [5.055, 6.869, 20.124], [10.28, 2.97, 21.983], [9.932, 6.74, 18.185], [3.28, 6.962, 23.559], [3.279, 8.214, 21.976], [10.281, 1.713, 23.564], [6.781, 0.246, 22.173], [6.78, 1.711, 23.568], [3.263, 2.698, 19.871], [8.546, 9.361, 20.316], [8.531, 0.564, 23.99], [1.529, 9.628, 22.462], [3.28, 1.712, 23.569], [10.18, 8.06, 19.865], [4.924, 4.143, 20.308], [8.529, 8.259, 23.936], [3.2, 7.813, 19.858], [5.029, 8.257, 23.934], [8.531, 3.005, 23.938], [5.029, 4.374, 22.466], [6.78, 5.493, 22.174], [8.53, 4.38, 22.468], [5.588, 8.336, 15.524], [1.817, 3.823, 16.917], [8.456, 6.83, 20.244], [1.532, 8.257, 23.935], [5.031, 9.628, 22.462], [5.248, 1.586, 19.851], [8.761, 0.207, 18.083], [1.532, 5.816, 23.992], [8.492, 9.086, 16.468], [6.774, 2.967, 21.987], [10.353, 9.407, 18.374], [6.871, 8.231, 16.8], [3.263, 3.491, 16.589], [8.701, 6.293, 13.595], [10.099, 4.234, 18.362], [5.141, 1.844, 13.353], [9.47, 0.821, 16.136], [8.772, 6.585, 15.039], [6.413, 1.359, 16.056], [4.09, 3.62, 17.88], [3.287, 9.18, 18.397], [9.582, 5.076, 13.189], [3.317, 2.14, 15.866], [5.273, 0.555, 16.714], [6.778, 6.731, 18.237], [3.884, 4.556, 15.61], [9.768, 7.567, 16.443], [4.382, 8.655, 14.742], [3.823, 10.087, 14.949], [0.266, 2.042, 16.512], [1.183, 6.52, 16.318]]}, "structure_after_r2SCAN": {"cell_angstrom": [10.5, 10.5, 29.0], "elements": "O O Si O Si Si Si O O O O Si O O O O O O O Si O Si O Si O Si Si O O Si O Si O O O O O Si O O Si O Si Si O O Si O O O O Si Si O O O Si O Si O O O O O O O O Si O Si Si O Hf O O Hf O Hf O O Hf O Hf O O O O O Hf Hf O O Hf O O O O Hf O O Hf O O O O O O O Hf Hf O O O O Hf O Hf O Hf Hf O O Hf Hf Hf O O Hf O O Hf O Hf O O O O Hf O Hf O O O O Li P P O Li O O P O O O O O O O Li P O Li O", "tags": "01110001101101101001010101101101101111000100010111111011000110001001110122111111122221211221121121211211112212212122222112221121222221112211212111111111111111111111", "positions_angstrom": [[1.367, 3.552, 9.034], [10.557, 3.771, 11.103], [6.936, 4.803, 9.518], [3.4, 3.296, 13.287], [2.68, 0.043, 7.239], [1.785, 3.06, 7.538], [7.221, 2.867, 5.923], [3.422, 7.635, 15.183], [8.924, 9.87, 10.917], [1.906, 1.447, 7.471], [7.08, 1.186, 10.939], [1.992, 6.93, 14.86], [5.672, 4.278, 8.626], [9.449, 9.651, 13.859], [2.361, 5.697, 13.841], [3.459, 10.0, 8.585], [2.242, 0.964, 13.847], [0.466, 3.497, 6.613], [2.461, 7.602, 8.564], [2.875, 0.627, 15.31], [6.526, 1.433, 5.522], [10.431, 8.64, 13.112], [8.234, 2.994, 7.275], [7.382, 10.134, 10.559], [9.153, 5.465, 6.545], [3.664, 4.756, 13.914], [7.506, 2.634, 11.438], [6.089, 9.77, 6.756], [6.362, 9.184, 11.348], [4.797, 9.443, 11.841], [8.081, 5.749, 8.863], [10.474, 10.119, 10.573], [0.184, 1.209, 10.196], [5.876, 3.805, 6.136], [1.861, 0.217, 16.428], [9.469, 7.34, 12.636], [6.232, 5.579, 10.779], [0.952, 2.652, 10.344], [10.291, 7.312, 7.858], [7.688, 7.738, 7.333], [4.943, 3.433, 7.446], [8.755, 2.588, 12.481], [8.811, 6.591, 7.666], [9.366, 3.856, 6.393], [3.839, 0.305, 6.091], [3.871, 8.63, 10.72], [5.399, 0.698, 6.488], [2.173, 2.234, 11.335], [7.457, 5.873, 13.039], [4.902, 5.434, 13.151], [1.048, 8.0, 14.085], [10.04, 3.555, 12.612], [6.218, 5.081, 12.314], [5.242, 8.067, 8.546], [7.775, 3.564, 10.148], [0.743, 2.92, 13.464], [3.756, 8.474, 9.117], [8.5, 3.417, 5.003], [6.584, 8.789, 7.923], [4.556, 0.437, 12.22], [7.354, 0.343, 14.942], [1.533, 9.385, 6.942], [3.312, 3.668, 7.236], [7.314, 9.8, 8.972], [6.164, 2.475, 15.113], [0.505, 9.265, 9.335], [5.182, 1.82, 7.678], [8.829, 10.17, 15.254], [6.347, 3.44, 12.292], [2.169, 2.287, 12.951], [1.046, 8.33, 8.121], [0.657, 9.442, 11.903], [8.76, 9.601, 22.337], [5.262, 0.537, 23.864], [4.62, 8.411, 13.152], [1.774, 0.078, 18.575], [8.684, 1.576, 19.601], [5.36, 5.426, 18.606], [6.986, 9.578, 18.33], [5.238, 9.313, 20.232], [10.563, 2.742, 19.698], [10.508, 5.469, 22.055], [1.756, 4.35, 22.341], [3.51, 0.213, 22.052], [3.508, 5.46, 22.046], [7.045, 4.164, 18.332], [10.51, 0.218, 22.044], [8.768, 4.077, 20.267], [1.433, 5.532, 18.103], [7.01, 6.936, 23.437], [1.758, 0.535, 23.865], [1.907, 4.062, 19.831], [5.094, 10.469, 18.504], [1.756, 2.977, 23.815], [1.767, 9.273, 20.218], [3.506, 6.154, 18.24], [5.255, 2.979, 23.819], [8.663, 5.431, 18.701], [3.508, 2.935, 21.859], [7.538, 1.611, 17.189], [7.086, 2.735, 19.75], [8.757, 5.789, 23.871], [0.208, 1.414, 18.204], [1.759, 1.548, 20.134], [1.598, 6.794, 19.731], [3.442, 1.228, 18.354], [10.509, 8.192, 21.858], [7.009, 8.19, 21.854], [7.021, 8.12, 19.758], [10.51, 6.939, 23.443], [5.259, 5.787, 23.86], [5.279, 6.836, 20.002], [10.51, 2.942, 21.857], [10.155, 6.708, 18.092], [3.51, 6.934, 23.434], [3.509, 8.186, 21.85], [10.511, 1.685, 23.439], [7.011, 0.218, 22.047], [7.01, 1.683, 23.442], [3.489, 2.666, 19.757], [8.777, 9.35, 20.162], [8.76, 0.535, 23.865], [1.759, 9.6, 22.336], [3.51, 1.684, 23.443], [10.407, 8.026, 19.744], [5.156, 4.117, 20.182], [8.759, 8.231, 23.81], [3.426, 7.782, 19.734], [5.258, 8.228, 23.808], [8.761, 2.977, 23.812], [5.259, 4.346, 22.34], [7.01, 5.465, 22.049], [8.76, 4.352, 22.342], [5.79, 8.285, 15.394], [2.029, 3.747, 16.841], [8.672, 6.809, 20.134], [1.762, 8.229, 23.809], [5.261, 9.6, 22.336], [5.467, 1.564, 19.728], [8.972, 0.157, 18.013], [1.761, 5.788, 23.866], [8.676, 9.05, 16.398], [7.004, 2.938, 21.861], [10.587, 9.364, 18.245], [7.068, 8.155, 16.691], [3.47, 3.443, 16.488], [8.861, 6.242, 13.586], [10.311, 4.201, 18.26], [5.286, 1.815, 13.335], [9.669, 0.771, 16.028], [8.88, 6.611, 15.009], [6.623, 1.338, 15.96], [4.333, 3.572, 17.747], [3.51, 9.148, 18.271], [9.717, 4.972, 13.314], [3.54, 2.106, 15.733], [5.472, 0.544, 16.6], [6.997, 6.714, 18.12], [4.047, 4.522, 15.5], [9.97, 7.564, 16.389], [4.541, 8.588, 14.687], [3.981, 10.012, 14.917], [0.509, 1.918, 16.42], [1.352, 6.453, 16.223]]}, "run_times": ["melt and quench of 2 cells with the learned potential PET-MAD, 64 runs (164 atoms): 2,331 to 5,961 s each on 4 vCPUs (AMD EPYC, Intel Xeon).", "r²SCAN relaxation, 128 runs (164 atoms): 110 to 1,378 s each on 16 vCPUs (AMD EPYC, Intel Xeon).", "HSE06 single point, 4 runs (164 atoms): 411 to 694 s each on 16 vCPUs (AMD EPYC, Intel Xeon)."]}